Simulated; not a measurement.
{"formula": "GdScO3", "space_group": "R-3", "property": "magnetocrystalline anisotropy and orbital moments", "method": {"name": "r²SCAN with spin–orbit coupling, in the projected form, by second variation, and then self-consistently", "program": "dft", "known_error": "On insulators of Gd and Eu in our tests, the results that passed our checks missed the measured anisotropy by up to 0.4 meV for each such atom. r²SCAN has no unique form for spins that can tilt. On 60 random magnets with small cells, in the DFT code but with older PAW data and coarser k-meshes, the spin–orbit part in its multicollinear form, which we trust less, differed from the projected form's by a median of 21%, and had the other sign for 6."}, "notes": ["A half-filled f shell has next to no orbital moment, so its own anisotropy is small. In our tests on gadolinium and on compounds of it and of europium, the results that passed our checks missed the measured anisotropy by up to 0.4 meV for each such atom in insulators, in r²SCAN, and by up to 1.8 in metals, in PBEsol.", "The anisotropy is for 0 K, and includes the dipolar energy. We haven't tested the orbital moments against measurements.", "The remaining notes are on the crystal's structure and ground state.", "The gap in r²SCAN is typically 20 to 30% too narrow, by our tests.", "r²SCAN can choose the wrong magnetic order, or give one to a crystal that really has none."], "values": {"anisotropy_constant_MJ_per_m3": 0.21, "anisotropy_energy_meV_per_magnetic_atom": 0.087, "easy_axis": "c", "direction_is_clear_of_the_known_error": false, "orbital_moments_μB": {"spins along c": {"Gd": 0.016}, "spins along a": {"Gd": 0.015}}}, "structure": {"cell": {"a": 5.583, "c": 14.856}, "sites": [["Gd", "6c", 0, 0, 0.1352], ["Sc", "6c", 0, 0, 0.3509], ["O", "18f", 0.0266, 0.3072, 0.2539]], "relaxed_in": "r²SCAN", "starting_structure": "a calculated one from the Open Quantum Materials Database"}, "ground_state": {"method": "r²SCAN", "program": "dft", "energy_above_hull_meV_per_atom": 73, "magnetic_order": "antiferromagnetic"}, "notes_on_the_results": {"notes": ["In the calculated order, spins are opposed in all of the Gd–Gd pairs at 3.36 Å and in all at 4.02 Å. The real crystal's pattern can be another.", "Spin–orbit coupling is added to the collinear state by second variation, and then self-consistently. In r²SCAN the spin moments within atomic spheres are Gd ±6.83 μB. Without spin–orbit coupling, and on a rough k-mesh, the gap is about 4.8 eV. With the coupling, the narrowest in the self-consistent runs is 4.70 eV.", "The easy axis comes out as c. Spins at right angles to it, along a, cost 0.087 meV per magnetic atom more, so K = 0.210 MJ/m³. K is less than semilocal functionals can miss by for half-filled f shells, so which direction is easier isn't settled.", "In meV per magnetic atom, the energy along a less that along c is made of +0.040 from spin–orbit coupling in second variation, −0.005 from making it self-consistent and +0.052 from the dipolar fields between the atoms (without a sample's shape). Half the change in each element's spin–orbit energy is Gd +0.024, Sc −0.003, O +0.001. That splits what two elements cause together equally between them, and would add up to the first part if second order were exact. Here the shares add up to +0.022, which is far from it, so they are at best a rough guide to which element causes the anisotropy.", "Orbital moments are means over a site's atoms, projected on orthogonalised (Löwdin) atomic orbitals, in second variation, and positive where parallel to the atom's spin.", "The dipolar part is summed over the spin density of the run without spin–orbit coupling. It leaves out each atom's field on itself, taking an atom to be all the points that lie nearest to it. With touching spheres as the atoms, it would be +0.053 meV per magnetic atom, in place of +0.052.", "In its projected form, r²SCAN sees the spin density only along the direction that is being tested, so a tilt of the spins away from that direction has no exchange field.", "The finest k-mesh has 512 points, with a smearing of 0.05 eV. The directions are compared by their free energies at that smearing. The PAW data and the cutoff, of 594 eV, are the defaults of the DFT code.", "The remaining notes are on the crystal's structure and ground state.", "The crystal lies 73 meV per atom above another structure of this formula, a measured one (COD 1539552) in space group Pnma."]}, "run_times": {"this_property": ["r²SCAN single point (10 atoms, 4×4×4 k-mesh, spin-polarised): 7 s on 8 vCPUs (Intel Xeon).", "NumPy and SciPy, dipolar sum over the spin density: 4 s on 8 vCPUs (Intel Xeon).", "r²SCAN single point with force-theorem magnetic anisotropy, continued from the converged state (10 atoms, 4×4×4 k-mesh, 8×8×8 k-mesh for the non-self-consistent bands, spin-polarised): 55 s on 8 vCPUs (Intel Xeon).", "r²SCAN+SOC single point, 2 runs (10 atoms, 8×8×8 k-mesh, non-collinear): 1.9 to 5.7 min each on 8 vCPUs (Intel Xeon).", "Together these used 70 vCPU-minutes."]}}